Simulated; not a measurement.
{"formula": "BaSrAs2", "space_group": "P-62m", "property": "Bader charges", "method": {"name": "r²SCAN+rVV10, with Bader's analysis of the density", "program": "our DFT code", "known_error": "In our tests on over 100 crystals, our DFT code's and VASP's mean charges of an element differed by 0.01 e in the median, and by about 0.3 e at most, in perchlorates, where our DFT code's match a calculation with all the electrons."}, "notes": ["A Bader charge is not an oxidation state: in a salt it's usually smaller, and in an alloy it also counts how the atoms share the space.", "Our own script averages the atoms' charges, and gives any maximum of the density on a bond between two like atoms of a non-metal or metalloid to those atoms."], "caution": "The crystal's structure or ground state is in some doubt; see the notes after the results.", "values": {"mean_charges_e": {"Ba": 1.3, "Sr": 1.41, "As": -1.35}, "mean_basin_volumes_Å3": {"Ba": 29.9, "Sr": 21.7, "As": 40.5}}, "structure": {"cell": {"a": 8.446, "c": 6.439}, "sites": [["Ba", "3f", 0.3595, 0, 0], ["Sr", "3g", 0.6901, 0, 0.5], ["As", "2e", 0, 0, 0.1976], ["As", "4h", "1/3", "2/3", 0.3052]], "relaxed_in": "r²SCAN+rVV10", "starting_structure": "a calculated one from the Open Quantum Materials Database"}, "ground_state": {"method": "r²SCAN+rVV10", "program": "our DFT code", "energy_above_hull_meV_per_atom": 3, "magnetic_order": "none"}, "notes_on_the_results": {"notes": ["The remaining notes are on the crystal's structure and ground state.", "At its size, the gap in r²SCAN+rVV10 is typically 20 to 40% too narrow, by our tests, and can be under half the real one."]}, "run_times": {"this_property": ["Our DFT code, r²SCAN+rVV10 single point with Bader charges (12 atoms, 150 k-points): 38 s on 4 vCPUs (AMD EPYC)."]}}